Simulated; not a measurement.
{"material": "Be(0001) on BAs(110) (zinc blende structure)", "family": "metal films on covalent crystals", "design": {"metal": "Be(0001)", "substrate": "BAs(110)"}, "interface": "Be(0001) on BAs(110) (zinc blende structure)", "metal_structure": "hcp", "model": "A clean film on a clean face, at 0 K. It is strained to a common cell with at least six of its atoms to a layer, and never to a smaller one or a multiple of that, even where the two lattices match, so it usually meets the face at many different sites. The work of adhesion is the work to part them, or twice the metal's surface energy if that is less. The contact angle follows from it by the Young–Dupré equation.", "method": "r²SCAN+rVV10 with PAW at 450 eV, in the DFT code. The learned potential PET-MAD searched for the face's reconstruction and the film's placing, and DFT relaxed the lowest that it found, with the ceramic's lower half held and the film's outer layers rigid. There is no dipole correction. Each material's crystal and surface energy, and an insulator's band edges, were calculated once beforehand, and aren't among this design's timed runs.", "check_against_measurements": {"summary": "This method failed its check. The work of adhesion was compared with published wetting, mostly read at second hand. Nearly all is of liquid drops, whose works were divided by 0.78, the median ratio of the liquids' measured tensions to the calculated surface energies. On 27 pairs, changes were 0.65 J/m² off, where 0.45 was allowed and predicting none gives 0.61, and the values were 0.7 J/m² too high on average, perhaps because the measured faces were oxidised. Changes of metal on one crystal were 0.44 off, against 0.70, and changes of crystal 0.92, against 0.36. The angle was not scored, and the height and the barrier are unchecked. Only six of the listed crystals were compared, and no film of Sb, Bi or a compound.", "properties": {}}, "warnings": ["A barrier below about 1 eV may be no barrier at all, since r²SCAN's Fermi level stops near its own conduction edge, which lies up to 0.8 eV below HSE06's."], "work_of_adhesion_J_per_m2": 1.69, "work_to_part_J_per_m2": 1.69, "work_to_part_before_sides_relax_J_per_m2": 3.11, "work_to_part_by_PET_MAD_J_per_m2": 1.24, "given_back_as_sides_relax_J_per_m2": {"film": 0.14, "ceramic": 1.27}, "contact_angle_degrees": 99, "metal_surface_energy_J_per_m2": 1.99, "ceramic_surface_energy_mean_of_both_faces_J_per_m2": 1.72, "first_layer_above_highest_ceramic_atom_angstrom": 1.75, "first_layer_to_nearest_ceramic_atom": {"Be–As": {"least_angstrom": 2.23, "mean_angstrom": 2.58, "film_atoms": 15, "film_atoms_near_the_least": 11, "near_means_within_angstrom": 0.35}, "Be–B": {"least_angstrom": 2.08, "mean_angstrom": 2.42, "film_atoms": 15, "film_atoms_near_the_least": 10, "near_means_within_angstrom": 0.35}}, "in_the_top_angstrom_of_a_cell_of_the_bare_face": "1 As and 1 B", "area_angstrom2": 64.5, "film_principal_strains": [-0.0041, -0.0242], "angle_as_laid_between_film_shortest_in_plane_bond_and_face_shortest_repeat_degrees": 25.2, "k_mesh": [5, 3, 1], "electron_barrier_with_HSE06_edges_eV": 1.0, "ceramic_HSE06_gap_on_its_mesh_eV": 1.84, "barrier_range_over_the_middle_atoms_eV": 0.14, "barrier_definition": "The bulk's HSE06 conduction edge, lined up on the electrostatic potential at the slab's middle atoms, less the slab's r²SCAN+rVV10 Fermi level. The range is the span of those atoms' line-ups. That span is between single sites of a thin, relaxed slab, and isn't the mean's error. In 173 test designs the innermost atoms alone moved the mean by at most about 0.25 eV.", "bulk_HSE06_and_r2SCAN_edges_seconds_on_16_CPUs": 22, "structure_relaxed_by_PET_MAD": {"cell_angstrom": [[3.376, 4.775, 0.0], [-10.128, 4.775, 0.0], [0.0, 0.0, 25.211]], "elements": ["As", "As", "As", "As", "B", "B", "B", "B", "As", "As", "As", "As", "B", "B", "B", "B", "As", "As", "As", "As", "B", "B", "B", "B", "As", "As", "As", "As", "B", "B", "B", "B", "As", "As", "As", "As", "B", "B", "B", "B", "Be", "Be", "Be", "Be", "Be", "Be", "Be", "Be", "Be", "Be", "Be", "Be", "Be", "Be", "Be", "Be", "Be", "Be", "Be", "Be", "Be", "Be", "Be", "Be", "Be", "Be", "Be", "Be", "Be", "Be", "Be", "Be", "Be", "Be", "Be", "Be", "Be", "Be", "Be", "Be", "Be", "Be", "Be", "Be", "Be", "Be", "Be", "Be", "Be", "Be", "Be", "Be", "Be", "Be", "Be", "Be", "Be", "Be", "Be", "Be"], "positions_angstrom": [[-6.75, 4.579, 5.5], [-3.374, 4.579, 5.5], [-6.75, 9.353, 5.5], [0.002, 4.579, 5.5], [-5.061, 3.619, 6.238], [-1.685, 3.619, 6.238], [-5.061, 8.393, 6.238], [1.691, 3.619, 6.238], [-6.751, 6.016, 7.475], [-3.375, 6.016, 7.475], [0.001, 1.242, 7.475], [0.001, 6.016, 7.475], [-5.063, 7.179, 7.365], [-5.063, 2.405, 7.365], [1.69, 2.405, 7.365], [-1.687, 2.405, 7.365], [-5.064, 8.356, 9.118], [-5.064, 3.581, 9.118], [1.688, 3.581, 9.118], [-1.688, 3.581, 9.118], [-6.752, 4.775, 9.118], [-3.376, 4.775, 9.118], [0.0, 0.0, 9.118], [-0.0, 4.775, 9.118], [-6.759, 5.949, 10.858], [-3.378, 5.962, 10.859], [0.013, 1.208, 10.832], [0.005, 5.983, 10.824], [-5.083, 7.117, 10.795], [-1.691, 7.128, 10.776], [-8.433, 7.138, 10.779], [-1.68, 2.349, 10.743], [-5.107, 8.352, 12.44], [-5.03, 3.55, 12.448], [1.669, 3.632, 12.401], [-1.64, 3.572, 12.362], [-6.744, 4.786, 12.614], [-3.308, 4.794, 12.591], [-6.785, 9.673, 12.59], [-0.021, 4.861, 12.53], [-12.143, 11.873, 14.334], [-12.468, 14.171, 14.39], [-10.135, 10.805, 14.256], [-10.382, 13.13, 14.336], [-10.547, 15.354, 14.311], [-8.045, 9.933, 14.319], [-8.337, 12.112, 14.326], [-8.612, 14.449, 14.28], [-6.099, 8.988, 14.404], [-6.322, 11.109, 14.245], [-6.516, 13.42, 14.317], [-4.066, 8.019, 14.432], [-4.226, 10.275, 14.348], [-4.538, 12.412, 14.403], [-2.463, 11.549, 14.271], [-11.419, 10.789, 16.087], [-11.655, 13.046, 16.143], [-9.392, 9.824, 16.122], [-9.638, 12.057, 16.077], [-9.851, 14.294, 16.152], [-7.38, 8.882, 16.13], [-7.588, 11.1, 16.118], [-7.837, 13.35, 16.103], [-5.344, 7.934, 16.177], [-5.565, 10.163, 16.122], [-5.814, 12.368, 16.129], [-13.43, 11.745, 16.117], [-3.548, 9.215, 16.159], [-3.743, 11.425, 16.125], [-11.858, 15.28, 16.102], [-12.163, 11.84, 17.926], [-12.388, 14.068, 17.926], [-10.138, 10.885, 17.926], [-10.363, 13.113, 17.926], [-10.588, 15.341, 17.926], [-8.112, 9.93, 17.926], [-8.337, 12.158, 17.926], [-8.562, 14.386, 17.926], [-6.086, 8.975, 17.926], [-6.311, 11.203, 17.926], [-6.536, 13.431, 17.926], [-4.06, 8.02, 17.926], [-4.286, 10.248, 17.926], [-4.511, 12.476, 17.926], [-2.485, 11.521, 17.926], [-11.413, 10.779, 19.711], [-11.638, 13.007, 19.711], [-9.387, 9.824, 19.711], [-9.612, 12.052, 19.711], [-9.838, 14.28, 19.711], [-7.362, 8.869, 19.711], [-7.587, 11.097, 19.711], [-7.812, 13.325, 19.711], [-5.336, 7.914, 19.711], [-5.561, 10.142, 19.711], [-5.786, 12.37, 19.711], [-13.439, 11.734, 19.711], [-3.535, 9.187, 19.711], [-3.76, 11.415, 19.711], [-11.863, 15.235, 19.711]]}, "structure_relaxed_by_DFT": {"cell_angstrom": [[3.376, 4.775, 0.0], [-10.128, 4.775, 0.0], [0.0, 0.0, 25.211]], "elements": ["As", "As", "As", "As", "B", "B", "B", "B", "As", "As", "As", "As", "B", "B", "B", "B", "As", "As", "As", "As", "B", "B", "B", "B", "As", "As", "As", "As", "B", "B", "B", "B", "As", "As", "As", "As", "B", "B", "B", "B", "Be", "Be", "Be", "Be", "Be", "Be", "Be", "Be", "Be", "Be", "Be", "Be", "Be", "Be", "Be", "Be", "Be", "Be", "Be", "Be", "Be", "Be", "Be", "Be", "Be", "Be", "Be", "Be", "Be", "Be", "Be", "Be", "Be", "Be", "Be", "Be", "Be", "Be", "Be", "Be", "Be", "Be", "Be", "Be", "Be", "Be", "Be", "Be", "Be", "Be", "Be", "Be", "Be", "Be", "Be", "Be", "Be", "Be", "Be", "Be"], "positions_angstrom": [[-6.75, 4.579, 5.5], [-3.374, 4.579, 5.5], [-6.75, 9.353, 5.5], [0.002, 4.579, 5.5], [-5.061, 3.619, 6.238], [-1.685, 3.619, 6.238], [-5.061, 8.393, 6.238], [1.691, 3.619, 6.238], [-6.751, 6.016, 7.475], [-3.375, 6.016, 7.475], [0.001, 1.242, 7.475], [0.001, 6.016, 7.475], [-5.063, 7.179, 7.365], [-5.063, 2.405, 7.365], [1.69, 2.405, 7.365], [-1.687, 2.405, 7.365], [-5.064, 8.356, 9.118], [-5.064, 3.581, 9.118], [1.688, 3.581, 9.118], [-1.688, 3.581, 9.118], [-6.752, 4.775, 9.118], [-3.376, 4.775, 9.118], [0.0, 0.0, 9.118], [0.0, 4.775, 9.118], [-6.762, 5.932, 10.849], [-3.382, 5.949, 10.852], [0.02, 1.211, 10.821], [0.009, 5.979, 10.81], [-5.087, 7.102, 10.779], [-1.694, 7.116, 10.764], [-8.423, 7.134, 10.756], [-1.678, 2.35, 10.734], [-5.112, 8.346, 12.406], [-5.027, 3.548, 12.424], [1.701, 3.64, 12.36], [-1.621, 3.577, 12.357], [-6.763, 4.745, 12.601], [-3.316, 4.762, 12.568], [-6.776, 9.655, 12.567], [0.004, 4.828, 12.489], [-12.158, 11.89, 14.344], [-12.478, 14.183, 14.413], [-10.149, 10.818, 14.225], [-10.406, 13.14, 14.372], [-10.568, 15.378, 14.284], [-8.054, 9.94, 14.346], [-8.358, 12.106, 14.343], [-8.65, 14.474, 14.338], [-6.104, 9.003, 14.438], [-6.329, 11.098, 14.254], [-6.551, 13.43, 14.34], [-4.073, 8.05, 14.446], [-4.221, 10.289, 14.348], [-4.546, 12.416, 14.4], [-2.467, 11.585, 14.32], [-11.417, 10.799, 16.1], [-11.66, 13.063, 16.152], [-9.397, 9.838, 16.138], [-9.646, 12.073, 16.105], [-9.857, 14.312, 16.17], [-7.389, 8.899, 16.144], [-7.576, 11.102, 16.128], [-7.847, 13.368, 16.112], [-5.342, 7.946, 16.193], [-5.561, 10.177, 16.14], [-5.818, 12.384, 16.142], [-13.434, 11.759, 16.131], [-3.551, 9.23, 16.184], [-3.732, 11.436, 16.142], [-11.86, 15.292, 16.123], [-12.167, 11.854, 17.95], [-12.392, 14.082, 17.95], [-10.142, 10.899, 17.95], [-10.366, 13.127, 17.95], [-10.592, 15.356, 17.95], [-8.116, 9.944, 17.95], [-8.341, 12.172, 17.95], [-8.566, 14.401, 17.95], [-6.09, 8.989, 17.95], [-6.315, 11.218, 17.95], [-6.54, 13.446, 17.95], [-4.064, 8.034, 17.95], [-4.29, 10.263, 17.95], [-4.515, 12.491, 17.95], [-2.489, 11.536, 17.95], [-11.417, 10.793, 19.735], [-11.642, 13.021, 19.735], [-9.391, 9.838, 19.735], [-9.616, 12.066, 19.735], [-9.841, 14.294, 19.735], [-7.366, 8.883, 19.735], [-7.591, 11.111, 19.735], [-7.816, 13.34, 19.735], [-5.34, 7.928, 19.735], [-5.565, 10.156, 19.735], [-5.79, 12.385, 19.735], [-13.442, 11.748, 19.735], [-3.539, 9.202, 19.735], [-3.764, 11.43, 19.735], [-11.867, 15.249, 19.735]]}, "run_times": ["search of a film's placings with PET-MAD (100 atoms): 71 s on 16 vCPUs (Intel Xeon).", "r²SCAN+rVV10 relaxation of a slab, 5 runs (40 to 100 atoms): 36 to 233 s each on 16 vCPUs (AMD EPYC, Intel Xeon).", "r²SCAN+rVV10 levels of a slab (100 atoms): 90 s on 16 vCPUs (Intel Xeon)."]}